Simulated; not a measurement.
{"formula": "NbVRu", "space_group": "P4/nmm", "property": "Bader charges", "method": {"name": "r²SCAN, with Bader's analysis of the density", "program": "our DFT code", "known_error": "In our tests on over 100 crystals, our DFT code's and VASP's mean charges of an element differed by 0.01 e in the median, and by about 0.3 e at most, in perchlorates, where our DFT code's match a calculation with all the electrons."}, "notes": ["A Bader charge is not an oxidation state: in a salt it's usually smaller, and in an alloy it also counts how the atoms share the space.", "Our own script averages the atoms' charges, and gives any maximum of the density on a bond between two like atoms of a non-metal or metalloid to those atoms.", "Electrons between the atoms, as in an electride, count as an atom's unless the density has a maximum there."], "structure": {"origin_choice": 2, "cell": {"a": 2.914, "c": 10.627}, "sites": [["Nb", "2c", 0.25, 0.25, 0.1084], ["V", "2c", 0.25, 0.25, 0.4256], ["Ru", "2c", 0.25, 0.25, 0.7071]], "relaxed_in": "r²SCAN", "starting_structure": "a calculated one from the Alexandria database"}, "values": {"mean_charges_e": {"Nb": 0.49, "V": 0.7, "Ru": -1.19}, "mean_basin_volumes_Å3": {"Nb": 16.8, "V": 10.3, "Ru": 18.0}}, "ground_state": {"method": "r²SCAN", "program": "our DFT code", "energy_above_hull_meV_per_atom": 70, "magnetic_order": "none"}, "run_times": {"this_property": ["Our DFT code, r²SCAN single point with Bader charges (6 atoms, 972 k-points): 19 s on 4 vCPUs (AMD EPYC)."]}}